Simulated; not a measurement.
{"formula": "Na2CdHfO4", "space_group": "P2/m", "property": "electric field gradients and quadrupole couplings", "method": {"name": "r²SCAN", "program": "dft", "known_error": "In our tests on 74 crystals, 83 quadrupole couplings of various elements lay typically 10% from the measured ones, and within 25% four times in five, though small ones can be far off."}, "notes": ["The gradients are for atoms at rest. Vzz is the tensor's principal value of largest size. A coupling is the size of eQVzz/h, for the isotope's tabulated quadrupole moment Q (Stone, IAEA, INDC(NDS)-0833, 2021). A site's number counts its element's sites in the structure's order.", "Spin–orbit coupling is left out, which can move the gradients at and beside Hf. In our tests it moved some heavy elements' by next to nothing, and Bi's in Bi₂Se₃ by over half.", "The remaining notes are on the crystal's structure and ground state.", "The gap in r²SCAN is typically 20 to 30% too narrow, by our tests."], "values": {"sites": {"Na1": {"Vzz_1e21_V_per_m2": -0.53, "asymmetry": 0.55, "Vzz_axis": "at 40° to its shortest bond (to O)", "isotope": "23Na", "quadrupole_coupling_size_MHz": 1.33, "highest_NQR_line_MHz": 0.699}, "Na2": {"Vzz_1e21_V_per_m2": -0.82, "asymmetry": 0.73, "Vzz_axis": "at 44° to its shortest bond (to O)", "isotope": "23Na", "quadrupole_coupling_size_MHz": 2.07, "highest_NQR_line_MHz": 1.13}, "Cd": {"Vzz_1e21_V_per_m2": 11.6, "asymmetry": 0.18}, "Hf": {"Vzz_1e21_V_per_m2": 20.3, "asymmetry": 0.69, "isotope": "177Hf", "quadrupole_coupling_size_MHz": 1654, "highest_NQR_line_MHz": 337}, "O1": {"Vzz_1e21_V_per_m2": -2.24, "asymmetry": 0.59, "isotope": "17O", "quadrupole_coupling_size_MHz": 1.39, "highest_NQR_line_MHz": 0.393}, "O2": {"Vzz_1e21_V_per_m2": -1.12, "asymmetry": 0.44, "isotope": "17O", "quadrupole_coupling_size_MHz": 0.695, "highest_NQR_line_MHz": 0.201}}}, "structure": {"cell": {"a": 5.754, "b": 3.225, "c": 5.801, "beta": 110.26}, "sites": [["Na", "1a", 0, 0, 0], ["Na", "1e", 0.5, 0.5, 0], ["Cd", "1f", 0, 0.5, 0.5], ["Hf", "1g", 0.5, 0, 0.5], ["O", "2m", 0.2704, 0, 0.7105], ["O", "2n", 0.2911, 0.5, 0.2847]], "relaxed_in": "r²SCAN", "starting_structure": "a calculated one from the Alexandria database"}, "ground_state": {"method": "r²SCAN", "program": "dft", "energy_above_hull_meV_per_atom": 52, "magnetic_order": "none"}, "run_times": {"this_property": ["r²SCAN single point with electric field gradients (8 atoms, 384 k-points): 34 s on 4 vCPUs (Intel Xeon)."]}}